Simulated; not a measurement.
{"formula": "MoPt12Al3", "space_group": "P4/mmm", "property": "magnetic moments under pressure", "method": {"name": "r²SCAN, from cells of slightly less and more volume with the shape and atoms relaxed, at 0 K", "program": "dft", "known_error": "In our tests of r²SCAN on three strongly magnetic metals, the net moment's fall with pressure was within 12% of the measured one in two of them, but three times too small in YFe₂, and in 29 crystals whose d ln m/d ln V was 1 or more, another meta-GGA found no magnetic order in half, and typically differed by a factor of two in the rest."}, "notes": ["The values leave out spin–orbit coupling.", "The remaining notes are on the crystal's structure and ground state.", "r²SCAN can give a metal moments that are too large, or that the real one lacks, and can choose the wrong order."], "caution": "The crystal's structure or ground state is in some doubt; see the notes after the results.", "structure": {"cell": {"a": 3.906, "c": 15.617}, "sites": [["Mo", "1a", 0, 0, 0], ["Pt", "1c", 0.5, 0.5, 0], ["Pt", "1d", 0.5, 0.5, 0.5], ["Pt", "2h", 0.5, 0.5, 0.2499], ["Pt", "4i", 0, 0.5, 0.1244], ["Pt", "4i", 0, 0.5, 0.3759], ["Al", "1b", 0, 0, 0.5], ["Al", "2g", 0, 0, 0.2587]], "relaxed_in": "r²SCAN", "starting_structure": "a calculated one from the Alexandria database"}, "values": {"log_moment_slope_with_log_volume": 1.55, "hydrostatic_bulk_modulus_GPa": 252}, "ground_state": {"method": "r²SCAN", "program": "dft", "energy_above_hull_meV_per_atom": 20, "magnetic_order": "ferromagnetic", "kind_of_order_is_decided_in_this_method": false}, "notes_on_the_results": {"notes": ["With 2% less and more volume (steps of 0.02 in ln V), and the shape and atoms relaxed, in the same magnetic order, the pressure changes by +5.30 and −4.76 GPa, which is a bulk modulus of 252 GPa. Each 1% of volume changes a by 0.33% and c by 0.33%.", "The integral of the spin density's size, which is 0.06 μB per atom, changes by −2.94% when squeezed and by +3.25% when stretched, so d ln m/d ln V is 1.55. The net moment changes by −0.001 and +0.001 μB per formula unit.", "The remaining notes are on the crystal's structure and ground state.", "The magnetic order is undecided, since the lowest states are too close to rank with confidence."]}, "run_times": {"this_property": ["r²SCAN relaxation in a fixed cell, 5 runs (16 atoms, 392 k-points, spin-polarised): from 36 s to 82 s (both of those: 4 steps) on 16 vCPUs, summing to 5.0 min."]}}